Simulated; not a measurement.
{"formula": "Ba3Sc2O5Se", "space_group": "P4/mmm", "property": "spin–orbit splittings at the band edges", "method": {"name": "r²SCAN with spin–orbit coupling", "program": "dft", "known_error": "In our tests on 11 semiconductors with no atom heavier than tellurium, r²SCAN's split-off energies were typically 5% under the measured ones (in Carrier and Wei, arXiv:cond-mat/0403409), while its gaps are usually too narrow, and its spin splittings have had only one test against measurement (Sakano et al., arXiv:1205.3005)."}, "notes": ["The bands, and so the gap, were made self-consistent with spin–orbit coupling, with no atom moved.", "The crystal has an inversion, which with time reversal keeps every level twofold, so no band's spins are split.", "The remaining notes are on the crystal's structure and ground state.", "The gap in r²SCAN is typically 20 to 30% too narrow, by our tests."], "values": {"r²SCAN_gap_without_the_coupling_eV": 2.87, "r²SCAN_gap_with_the_coupling_eV": 2.73, "valence_top_at": "Γ", "conduction_bottom_at": "M", "valence_spin_splitting_meV": 0, "valence_spin_splitting_coefficient_α_eV_Å": 0, "conduction_spin_splitting_meV": 0, "conduction_spin_splitting_coefficient_α_eV_Å": 0}, "structure": {"cell": {"a": 4.169, "c": 11.54}, "sites": [["Ba", "1a", 0, 0, 0], ["Ba", "2g", 0, 0, 0.3431], ["Sc", "2h", 0.5, 0.5, 0.1713], ["O", "1c", 0.5, 0.5, 0], ["O", "4i", 0, 0.5, 0.195], ["Se", "1d", 0.5, 0.5, 0.5]], "relaxed_in": "r²SCAN", "starting_structure": "a calculated one, made by putting other elements into a structure from the Materials Project or the Crystallography Open Database and relaxing it with the learned potential PET-OMat"}, "ground_state": {"method": "r²SCAN", "program": "dft", "energy_above_hull_meV_per_atom": 0, "magnetic_order": "none"}, "notes_on_the_results": {"notes": ["Without the coupling, neither edge is a threefold level that lies clear of the other bands, so no split-off energy is given."]}, "run_times": {"this_property": ["r²SCAN+SOC single point with band energies (11 atoms, 50 k-points, with a search for the band edges over many further k-points): 15 s on 16 vCPUs (AMD EPYC)."]}}